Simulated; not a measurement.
{"formula": "La2YRu", "space_group": "Pnma", "property": "electric field gradients and quadrupole couplings", "method": {"name": "r²SCAN", "program": "dft", "known_error": "In our tests on 74 crystals, 83 quadrupole couplings of various elements lay typically 10% from the measured ones, and within 25% four times in five, though small ones can be far off."}, "notes": ["The gradients are for atoms at rest. Vzz is the tensor's principal value of largest size. A coupling is the size of eQVzz/h, for the isotope's tabulated quadrupole moment Q (Stone, IAEA, INDC(NDS)-0833, 2021)."], "caution": "Some of these results are doubtful; see the notes after them.", "structure": {"cell": {"a": 7.331, "b": 10.037, "c": 6.415}, "sites": [["La", "8d", 0.172, 0.0705, 0.1715], ["Y", "4c", 0.0515, 0.25, 0.6522], ["Ru", "4c", 0.396, 0.25, 0.441]], "relaxed_in": "r²SCAN", "starting_structure": "a calculated one from the Alexandria database"}, "values": {"sites": {"La": {"Vzz_1e21_V_per_m2": 8.23, "asymmetry": 0.79, "Vzz_axis": "at 31° to its shortest bond (to Ru)", "isotope": "139La", "quadrupole_coupling_size_MHz": 41.0, "highest_NQR_line_MHz": 8.2}, "Y": {"Vzz_1e21_V_per_m2": -8.02, "asymmetry": 0.61}, "Ru": {"Vzz_1e21_V_per_m2": 5.68, "asymmetry": 0.6, "isotope": "101Ru", "quadrupole_coupling_size_MHz": 63.2, "highest_NQR_line_MHz": 17.8}}}, "ground_state": {"method": "r²SCAN", "program": "dft", "energy_above_hull_meV_per_atom": 50, "magnetic_order": "none"}, "notes_on_the_results": {"notes": ["At Y and Ru, a coarser mesh of k-points may change the gradient by up to a quarter, or by 0.04 × 10²¹ V/m² where it is small."]}, "run_times": {"this_property": ["r²SCAN single point with electric field gradients, 2 runs (16 atoms): 20 s (200 k-points) and 33 s (400 k-points) on 16 vCPUs (Intel Xeon)."]}}